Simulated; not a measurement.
{"formula": "CaTcIrSi2", "space_group": "I-4m2", "property": "Bader charges", "method": {"name": "r²SCAN, with Bader's analysis of the density", "program": "our DFT code", "known_error": "In our tests on over 100 crystals, our DFT code's and VASP's mean charges of an element differed by 0.01 e in the median, and by about 0.3 e at most, in perchlorates, where our DFT code's match a calculation with all the electrons."}, "notes": ["A Bader charge is not an oxidation state: in a salt it's usually smaller, and in an alloy it also counts how the atoms share the space.", "Our own script averages the atoms' charges, and gives any maximum of the density on a bond between two like atoms of a non-metal or metalloid to those atoms.", "Electrons between the atoms, as in an electride, count as an atom's unless the density has a maximum there.", "The values leave out spin–orbit coupling."], "values": {"mean_charges_e": {"Ca": 1.43, "Tc": -0.56, "Ir": -1.76, "Si": 0.44}, "mean_basin_volumes_Å3": {"Ca": 12.8, "Tc": 19.6, "Ir": 24.1, "Si": 14.6}}, "structure": {"cell": {"a": 4.204, "c": 9.694}, "sites": [["Ca", "2a", 0, 0, 0], ["Tc", "2c", 0, 0.5, 0.25], ["Ir", "2d", 0, 0.5, 0.75], ["Si", "4e", 0, 0, 0.3669]], "relaxed_in": "r²SCAN", "starting_structure": "a calculated one from the Alexandria database"}, "ground_state": {"method": "r²SCAN", "program": "our DFT code", "energy_above_hull_meV_per_atom": 0, "magnetic_order": "none"}, "run_times": {"this_property": ["Our DFT code, r²SCAN single point with Bader charges (5 atoms, 1,125 k-points): 46 s on 4 vCPUs (Intel Xeon)."]}}